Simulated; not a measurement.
{"formula": "KCu3Te2", "space_group": "C2/m", "property": "point defect", "of": {"defect": "Zn on Cu's site", "site": ["Cu", "4i", 0.0863, 0, 0.4147]}, "method": {"name": "HSE06 supercell at one k-point, with the atoms held where r²SCAN left them after a search in PBEsol, and corrected for its size", "program": "VASP 6.6.1, with our DFT code for the band gap and the permittivities, our DFT code for the step to the valence-band top, and pydefect 0.10.1 for the correction", "known_error": "Twenty donors' levels were 0.13 eV from measured ones on average, but the eight deeper than 0.1 eV were 0.3 off and the worst 1.2. Any check of this hybrid's levels against measurement, here or in the notes, used r²SCAN's step from the supercell's highest filled level to the valence-band top. None was repeated with the hybrid's own step, which is used here. That step is calculated in our DFT code, and is taken to be the same in VASP."}, "notes": ["Only the nearest neighbours are listed, so longer bonds may be left out.", "The remaining notes are on the crystal's structure and ground state.", "r²SCAN puts Cu's and Ag's filled d levels too high, so such a compound's gap is typically 0.6 to 1.1 eV too narrow, and can close."], "caution": "Some of these results are doubtful; see the notes after them.", "structure": {"cell": {"a": 16.455, "b": 4.233, "c": 8.694, "beta": 111.02}, "sites": [["K", "4i", 0.1312, 0, 0.0438], ["Cu", "4i", 0.0863, 0, 0.4147], ["Cu", "4i", 0.3004, 0, 0.5227], ["Cu", "4i", 0.4173, 0, 0.4094], ["Te", "4i", 0.2034, 0, 0.6993], ["Te", "4i", 0.4782, 0, 0.7513]], "relaxed_in": "r²SCAN", "starting_structure": "a measured one from the Crystallography Open Database"}, "values": {"host_band_gap_eV": 1.36, "stable_charges": [1, 0, -1], "transition_levels": [{"charges": "+1/0", "above_valence_band_eV": 0.76, "below_conduction_band_eV": 0.59}, {"charges": "0/-1", "above_valence_band_eV": 0.97, "below_conduction_band_eV": 0.39}]}, "ground_state": {"method": "r²SCAN", "program": "our DFT code", "energy_above_hull_meV_per_atom": 20, "magnetic_order": "none"}, "notes_on_the_results": {"notes": ["Charges from +1 to −1 were calculated, in a supercell of 48 atoms whose images lie 9.8 Å apart. There, at one mean-value k-point, away from Γ, VASP relaxed 13 defect structures with PBEsol, and then, with r²SCAN, the best at each charge that the defect held. A relaxation stops, often at its first step in the second functional, once it is predicted to gain under 4 meV more in the first or 8 meV in the second, and that gain is counted. One that runs out of steps may have up to 50 meV left. The size correction (after Kumagai and Oba) uses a static permittivity taken as 10 to 20 by axis. In our DFT code's perturbation theory with r²SCAN a polar vibration is too near zero in frequency to fix the permittivity, and that vibration is taken as real and very soft. Of three sites it is on the one that is lowest at a charge of +1, by 0.06 and 0.15 eV in PBEsol. Its other charges were started only there, and on another site its levels may differ.", "VASP then ran HSE06 on three of the defect's structures and on the perfect cell, with the atoms held. Those are the states that were stable in r²SCAN or might become so, and the hybrid hasn't tested any other charge. The valence-band top is the perfect cell's highest level, moved by HSE06's own step from its k-point to the true top, and the gap of 1.4 eV is HSE06's by our DFT code. These values leave out spin–orbit coupling, which narrows the ground state's gap by 0.06 eV. The step from the perfect cell's highest filled level to the valence-band top is 0.37 eV, by two HSE06 runs in our DFT code on r²SCAN's structures: the perfect supercell at its one k-point, and the crystal's own cell on a k-mesh. Having only one k-point shifts that level, usually downwards through the exact exchange, and counting the step from it cancels that error.", "As the Fermi level rises through the gap, the defect's charge goes from +1 to 0, then −1. (+1/0) lies 0.76 eV above the valence-band top and 0.59 eV below the conduction-band bottom. (0/−1) lies 0.97 eV above the valence-band top and 0.39 eV below the conduction-band bottom.", "Counting from the valence-band top, the study from r²SCAN's energies, in the same gap, has (+1/0) at 0.73 eV; (0/−1) at 0.84 eV.", "At a charge of +1, it has 5 Cu at 2.63 to 2.74 Å and 3 Te at 2.67 to 2.76 Å, where Cu had 3 Te at 2.53 to 2.57 Å and 4 Cu at 2.62 to 2.74 Å (of which 2 Cu are now 3.44 to 3.49 Å away), and lies 1.0 Å off the site. At a charge of 0, with one unpaired electron, it has 5 Cu at 2.52 to 2.68 Å and 3 Te at 2.78 to 2.83 Å, where Cu had 3 Te at 2.53 to 2.57 Å and 4 Cu at 2.62 to 2.74 Å (of which 2 Cu are now 3.32 to 3.59 Å away), and lies 1.2 Å off the site. At a charge of −1, it has 5 Cu at 2.45 to 2.73 Å and 2 Te at 2.79 to 2.86 Å, where Cu had 3 Te at 2.53 to 2.57 Å and 4 Cu at 2.62 to 2.74 Å (of which 2 Cu are now 3.21 to 3.61 Å away and 1 Te is now 2.99 Å away), and lies 1.2 Å off the site.", "The charge 0 is stable by only 0.10 eV, which is within this method's error, so it may not be stable at all."]}, "run_times": {"this_property": ["Our DFT code, r²SCAN single point (12 atoms, 36 k-points): 8 s on 4 vCPUs (Intel Xeon 6975P-C).", "Our DFT code, HSE06 single point with band energies (12 atoms, 60 k-points, bands at 3 k-points): 1.7 min on 16 vCPUs (AMD EPYC 9R45).", "Our DFT code, HSE06 single point (12 atoms, 60 k-points): 71 s on 16 vCPUs (AMD EPYC 9R45).", "Our DFT code, r²SCAN single point with band energies (12 atoms, 80 k-points, bands at 4 k-points): 5 s on 16 vCPUs (Intel Xeon).", "Our DFT code, r²SCAN DFPT Γ-point phonons, permittivity and Born charges with their ground state (12 atoms, 96 k-points, further k-points of its own for the field's response): 2.1 min on 16 vCPUs (Intel Xeon).", "pydefect, finite-size charge corrections, 14 runs: 2 to 3 s each on 4 vCPUs, summing to 35 s.", "Our DFT code, HSE06 single point of the perfect supercell for the step to the valence-band top (48 atoms, 1 k-point): 20 s on 16 vCPUs (Intel Xeon).", "Our DFT code, HSE06 single point with band edges for the step to the valence-band top (12 atoms, 72 k-points): 1.7 min on 16 vCPUs (Intel Xeon).", "Its runs, timed or not, include those on the perfect crystal, and the semilocal search for the defect's structures."]}}